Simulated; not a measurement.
{"formula": "VWPt6", "space_group": "P-6m2", "property": "magnetic moments under pressure", "method": {"name": "r²SCAN, from cells of slightly less and more volume with the shape and atoms relaxed, at 0 K", "program": "dft", "known_error": "In our tests of r²SCAN on three strongly magnetic metals, the net moment's fall with pressure was within 12% of the measured one in two of them, but three times too small in YFe₂, and in 29 crystals whose d ln m/d ln V was 1 or more, another meta-GGA found no magnetic order in half, and typically differed by a factor of two in the rest."}, "notes": ["The values leave out spin–orbit coupling.", "The remaining notes are on the crystal's structure and ground state.", "r²SCAN can give a metal moments that are too large, or that the real one lacks, and can choose the wrong order."], "values": {"log_moment_slope_with_log_volume": 2.04, "hydrostatic_bulk_modulus_GPa": 276}, "structure": {"cell": {"a": 5.513, "c": 4.574}, "sites": [["V", "1a", 0, 0, 0], ["W", "1d", "1/3", "2/3", 0.5], ["Pt", "3j", 0.4959, 0.5041, 0], ["Pt", "3k", 0.8363, 0.1637, 0.5]], "relaxed_in": "r²SCAN", "starting_structure": "a calculated one from the Open Quantum Materials Database"}, "ground_state": {"method": "r²SCAN", "program": "dft", "energy_above_hull_meV_per_atom": 35, "magnetic_order": "antiferromagnetic"}, "notes_on_the_results": {"notes": ["With 2% less and more volume (steps of 0.02 in ln V), and the shape and atoms relaxed, in the same magnetic order, the pressure changes by +5.80 and −5.23 GPa, which is a bulk modulus of 276 GPa. Each 1% of volume changes a by 0.33% and c by 0.34%.", "The integral of the spin density's size, which is 0.26 μB per atom, changes by −4.10% when squeezed and by +4.04% when stretched, so d ln m/d ln V is 2.04."]}, "run_times": {"this_property": ["r²SCAN relaxation in a fixed cell, 5 runs (32 atoms, 243 k-points, spin-polarised): from 62 s (2 steps) to 95 s (3 steps) on 16 vCPUs (AMD EPYC), summing to 6.5 min."]}}